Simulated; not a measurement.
{"formula": "Rb(NH3)2I", "space_group": "C2/c", "property": "relaxed structure and formation energy", "method": {"name": "r²SCAN+rVV10", "program": "dft", "known_error": "On layered crystals in our tests, it missed measured formation enthalpies by 0.08 eV per atom and volumes by 1.9% on average. Its competing phases and elements may have used any of our builds. Put on one zero, their energies agreed within 0.13 meV per atom in nine of ten, but about one magnetic run in fifty ended in another state."}, "notes": ["The values with spin–orbit coupling rest on a further run, with no atom moved. All the others leave it out.", "The hull is built from a list of measured and predicted phases of these elements, in the same method. Most of those were relaxed by a learned potential and then loosely by DFT, which in a few left the potential's cell as it was.", "The formation energy leaves out zero-point energy, which matters with so much hydrogen, and in our tests those of compounds rich in N–H bonds lay 0.06 to 0.19 eV per atom below their measured enthalpies.", "A label such as H1 counts that element's sites, in the structure's order.", "The formation energy is relative to bcc Rb, N₂ molecules, H₂ molecules and solid I₂.", "Our list of phases has no other structure of this formula, so none was compared.", "The gap in r²SCAN+rVV10 is typically 20 to 30% too narrow, by our tests.", "With spin–orbit coupling a gap in r²SCAN+rVV10 is usually too narrow, so it needn't be nearer the real one than the gap without."], "structure": {"cell": {"a": 6.649, "b": 14.97, "c": 7.118, "beta": 121.79}, "sites": [["Rb", "4e", 0, 0.0027, 0.25], ["N", "8f", 0.1895, 0.1488, 0.604], ["H", "8f", 0.0672, 0.1975, 0.5672], ["H", "8f", 0.2249, 0.3347, 0.4748], ["H", "8f", 0.1902, 0.3447, 0.231], ["I", "4e", 0, 0.6212, 0.25]], "relaxed_in": "r²SCAN+rVV10", "before_relaxation": {"source": "a calculated one from the Alexandria database", "space_group": "C2/c", "cell": {"a": 6.954, "b": 14.88, "c": 7.285, "beta": 116.72}, "sites": [["Rb", "4e", 0, 0.0243, 0.25], ["N", "8f", 0.2017, 0.1439, 0.6448], ["H", "8f", 0.1166, 0.2023, 0.6282], ["H", "8f", 0.1959, 0.3442, 0.419], ["H", "8f", 0.2013, 0.3614, 0.1995], ["I", "4e", 0, 0.619, 0.25]]}}, "values": {"formation_energy_eV_per_atom": -0.624, "energy_above_hull_meV_per_atom": 10, "cohesive_energy_eV_per_atom": 3.21, "band_gap_eV": 4.15, "gap_is_direct": true, "least_direct_gap_eV": 4.15, "density_g_per_cm3": 2.72, "volume_Å3_per_atom": 15.06, "magnetic_order": "none", "formation_energy_with_spin_orbit_eV_per_atom": -0.621, "band_gap_with_spin_orbit_eV": 3.93, "least_direct_gap_with_spin_orbit_eV": 3.93, "dimensions_of_bonding": 2, "is_polar": false, "nearest_neighbours_Å": {"N–H": 1.02, "H–I": 3.0, "Rb–N": 3.03}, "neighbours": {"Rb": "4 N (2 at 3.03 and 2 at 3.06 Å), 2 Rb at 3.56 Å and 4 I (2 at 3.77 and 2 at 3.83 Å)", "N": "3 H at 1.02 Å and 2 Rb at 3.03 and 3.06 Å (Rb–N–Rb 71°)", "H1": "1 N at 1.02 Å, facing 1 I at 3.14 Å (N–H···I 141°)", "H2": "1 N at 1.02 Å, facing 1 N at 2.98 Å (N–H···N 124°, beyond van der Waals contact)", "H3": "1 N at 1.02 Å, facing 1 N at 2.96 Å (N–H···N 115°, beyond van der Waals contact)", "I": "2 H at 3.00 Å (bonded to other atoms) and 4 Rb (2 at 3.77 and 2 at 3.83 Å)"}, "lowest_mixture_of_other_formulas": [{"formula": "NH3", "space_group": "P2_13", "share_of_atoms": 0.8, "formation_energy_eV_per_atom": -0.365, "structure_is_from": "the Materials Project"}, {"formula": "RbI", "space_group": "Fm-3m", "share_of_atoms": 0.2, "formation_energy_eV_per_atom": -1.71, "structure_is_from": "the Materials Project"}], "energy_above_that_mixture_meV_per_atom": 10}, "notes_on_the_results": {"notes": ["DFT reaches this structure both by itself and after a learned potential has taken the relaxation's first steps. No distortion of lower symmetry was looked for, except any that an order of spins or orbitals brings, so the crystal may be unstable against one.", "The strongest bonds, judged by their lengths, form layers, and the shortest contact between those is H–H at 2.54 Å. Between atoms other than H it is N–N at 3.64 Å.", "No moments survive from a start with parallel spins.", "The band gap is direct, at Γ."]}, "run_times": {"relaxation_and_ground_state": ["The learned potential PET-MAD, first guess at the structure, which DFT may not use (20 atoms): 14 s on 4 vCPUs (AMD EPYC).", "r²SCAN+rVV10 single point, 2 runs (20 atoms, spin-polarised): 8 s (36 k-points) and 10 s (40 k-points) on 16 vCPUs (Intel Xeon).", "r²SCAN+rVV10 single point (20 atoms, 3×3×3 k-mesh): 8 s on 4 vCPUs (Intel Xeon).", "r²SCAN+rVV10 relaxation, 4 runs (20 atoms): from 6 s (3×3×3 k-mesh, 2 steps) to 15 s (40 k-points, 8 steps) on 16 vCPUs (Intel Xeon), summing to 48 s.", "r²SCAN+rVV10 single point with band energies (20 atoms, 40 k-points, bands at 96 k-points): 10 s on 16 vCPUs (Intel Xeon).", "r²SCAN+rVV10 single point with band energies (20 atoms, 40 k-points, bands at 6 k-points): 13 s on 4 vCPUs (Intel Xeon).", "r²SCAN+rVV10+SOC single point with band energies, 2 runs (20 atoms, 3×3×3 k-mesh): 10 s (bands at 10 k-points) and 12 s (with a search for the band edges over many further k-points) on 16 vCPUs (Intel Xeon).", "Together these used 28 vCPU-minutes."]}}